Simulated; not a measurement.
{"material": "ZnO with Na on 8.33% of the cation sites and Ga on 8.33% of the cation sites, stress-free", "series": ["ZnO with 4 Na on cation sites and 4 X on cation sites, in a cell of 48 formula units, stress-free: the element X changes", "ZnO with n Na on cation sites and n Ga on cation sites, in a cell of 48 formula units, stress-free: the number n changes"], "method": "Plane-wave PAW DFT in our DFT code, with static nuclei, in a neutral periodic cell of 48 formula units, Zn40Na4Ga4O48. Structures were searched with the learned potential PET-MAD, which also proposed the steps, and relaxed on r²SCAN+rVV10's forces at the k-point (¼, ¼, ¼). Values in r²SCAN, PBEsol and LDA are each relaxed again in that functional, on its own lattice, and HSE06's are single points on the r²SCAN+rVV10 structures. Energies, gaps and charges are taken on four k-points that include Γ, after a search for lower electronic states, which also tries spin in the main method, and in the others if the gap is narrow. A gap is between the last filled and the first empty level there, a defect's included. The smooth cutoff is centred at 570 eV, or 510 eV in HSE06. The cell's size and c/a are free, and it keeps its hexagonal or cubic shape. The cations are in one fixed quasi-random arrangement. Coordinations are Hoppe's effective ones, with their weighted bond lengths. The layered structure is the wurtzite's own cell, relaxed with each column's mean buckling held at zero, so it needn't be a minimum. Rock salt and zinc blende have a quasi-random arrangement of their own. Two cells' levels are lined up by the mean electrostatic potential at their O atoms. There is no vibrational, surface or interface energy.", "known_errors": ["The checks against measurements give mean differences, for r²SCAN+rVV10 unless another method is named. Our marks were set beforehand. A value's is in brackets, and changes between compositions or stresses have to be within 50% of their size, with 80% going the right way.", "The lattice constant a, against AlScN and GaScN films: 0.8% off on 13 values (mark 1%); the changes are 31% off; 9 of 9 go the right way. This met our marks.", "The ratio c/a, against AlScN, AlBN, GaScN and ZnMgO films: 0.9% off on 20 values (mark 1.5%); the changes are 33% off; 12 of 12 go the right way. This met our marks.", "The HSE06 gap, against AlScN, AlBN, AlYN and ZnMgO films: 12% off on 13 values (mark 10%); the changes are 39% off; 7 of 8 go the right way. This missed our marks.", "The dopant's share past which rock salt is lower than wurtzite, against where it first appears in films: 33% off on 4 values (mark 25%). This missed our marks. It's 49% against 35 to 40% in AlScN, 37% against 58% in ZnMgO, and 19% against 30% in AlCrN.", "Other dopants weren't checked, nor the effects of vacancies or strain.", "VASP's r²SCAN+rVV10 differs by 1% on 7 energies (of 339 meV per formula unit on average).", "In undoped crystals, on 33 energies (of 350 meV per formula unit on average), the differences from the RPA are 3% for r²SCAN+rVV10, 5% for r²SCAN, 9% for PBEsol, 6% for LDA and 4% for HSE06.", "A doped cell's stress-free phases are searched twice, the second time harder. So a lower form may remain.", "Another quasi-random arrangement of the dopants changed 36 energies between phases by 5% on average, and 27 meV per formula unit at most."], "energy_over_the_wurtzite_phase_meV_per_formula_unit": {"layered hexagonal (held flat)": {"r²SCAN+rVV10": 66.7, "r²SCAN": 79.4, "PBEsol": 83.0, "LDA": 79.0, "HSE06": 93.8, "methods_agree_on_the_sign": "yes"}, "rock salt": {"r²SCAN+rVV10": 63.7, "r²SCAN": 117.7, "PBEsol": 133.4, "LDA": 115.1, "HSE06": 177.3, "methods_agree_on_the_sign": "yes"}, "zinc blende": {"r²SCAN+rVV10": 3.2, "r²SCAN": 3.7, "PBEsol": 1.0, "LDA": -0.3, "HSE06": 7.0, "methods_agree_on_the_sign": "too close to tell"}}, "lowest_of_these": {"r²SCAN+rVV10": "wurtzite", "r²SCAN": "wurtzite", "PBEsol": "wurtzite or zinc blende (within 2 meV)", "LDA": "zinc blende or wurtzite (within 2 meV)", "HSE06": "wurtzite"}, "changes": {"from": "ZnO, stress-free", "the layered hexagonal (held flat) phase's energy over the wurtzite phase's, in meV per formula unit": {"r²SCAN+rVV10": -40.9, "r²SCAN": -39.4, "PBEsol": -38.7, "LDA": -45.4, "HSE06": -37.4, "methods_agree_on_the_sign": "yes"}, "the rock salt phase's energy over the wurtzite phase's, in meV per formula unit": {"r²SCAN+rVV10": -88.0, "r²SCAN": -88.2, "PBEsol": -90.8, "LDA": -101.6, "HSE06": -86.1, "methods_agree_on_the_sign": "yes"}, "the zinc blende phase's energy over the wurtzite phase's, in meV per formula unit": {"r²SCAN+rVV10": -14.2, "r²SCAN": -14.3, "PBEsol": -13.0, "LDA": -13.5, "HSE06": -15.9, "methods_agree_on_the_sign": "yes"}, "the wurtzite phase's gap, in eV": {"r²SCAN+rVV10": -0.2, "r²SCAN": -0.21, "PBEsol": -0.17, "LDA": -0.2, "HSE06": -0.29, "methods_agree_on_the_sign": "yes"}, "the wurtzite phase's last filled and first empty levels, in eV": {"HSE06": [0.23, -0.05]}}, "phases": {"wurtzite": {"search": "PET-MAD relaxed 51 starts, of which 51 kept this phase, and r²SCAN+rVV10 refined 2.", "r²SCAN+rVV10": {"a_A": 3.249, "c_A": 5.21, "c_over_a": 1.604, "mean_u": 0.3821, "least_and_most_buckling_of_a_column_A": [0.47, 0.68], "volume_per_cation_site_A3": 23.82, "by_element": {"Zn": {"coordination": 3.9, "bond_A": 1.963, "bader_charge_e": 1.28}, "Na": {"coordination": 4.0, "bond_A": 2.189, "bader_charge_e": 0.85}, "Ga": {"coordination": 4.0, "bond_A": 1.871, "bader_charge_e": 1.91}, "O": {"coordination": 3.8, "bond_A": 1.96, "bader_charge_e": -1.3}}}, "r²SCAN": {"a_A": 3.259, "c_A": 5.228}, "PBEsol": {"a_A": 3.255, "c_A": 5.231}, "LDA": {"a_A": 3.212, "c_A": 5.166}, "gap_eV": {"r²SCAN+rVV10": 1.01, "r²SCAN": 1.05, "PBEsol": 0.55, "LDA": 0.61, "HSE06": 2.28}}, "layered hexagonal (held flat)": {"r²SCAN+rVV10": {"a_A": 3.443, "c_A": 4.404, "c_over_a": 1.279, "mean_u": 0.5, "least_and_most_buckling_of_a_column_A": [0.0, 0.0], "volume_per_cation_site_A3": 22.6, "by_element": {"Zn": {"coordination": 4.4, "bond_A": 2.026, "bader_charge_e": 1.31}, "Na": {"coordination": 4.8, "bond_A": 2.207, "bader_charge_e": 0.85}, "Ga": {"coordination": 4.7, "bond_A": 1.935, "bader_charge_e": 1.94}, "O": {"coordination": 4.4, "bond_A": 2.024, "bader_charge_e": -1.32}}}, "r²SCAN": {"a_A": 3.451, "c_A": 4.424}, "PBEsol": {"a_A": 3.446, "c_A": 4.436}, "LDA": {"a_A": 3.403, "c_A": 4.376}, "gap_eV": {"r²SCAN+rVV10": 1.23, "r²SCAN": 1.28, "PBEsol": 0.75, "LDA": 0.85, "HSE06": 2.48}, "last_filled_and_first_empty_levels'_shifts_from_the_wurtzite_phase_eV": {"HSE06": [-0.1, 0.09]}}, "rock salt": {"search": "PET-MAD relaxed 51 starts, of which 51 kept this phase, and r²SCAN+rVV10 refined 2.", "r²SCAN+rVV10": {"a_A": 4.265, "volume_per_cation_site_A3": 19.39, "by_element": {"Zn": {"coordination": 5.8, "bond_A": 2.125, "bader_charge_e": 1.33}, "Ga": {"coordination": 5.9, "bond_A": 2.015, "bader_charge_e": 1.96}, "Na": {"coordination": 6.0, "bond_A": 2.26, "bader_charge_e": 0.85}, "O": {"coordination": 5.8, "bond_A": 2.119, "bader_charge_e": -1.34}}}, "r²SCAN": {"a_A": 4.278}, "PBEsol": {"a_A": 4.279}, "LDA": {"a_A": 4.225}, "gap_eV": {"r²SCAN+rVV10": 1.61, "r²SCAN": 1.61, "PBEsol": 0.94, "LDA": 1.17, "HSE06": 2.81}, "last_filled_and_first_empty_levels'_shifts_from_the_wurtzite_phase_eV": {"HSE06": [-0.16, 0.37]}}, "zinc blende": {"search": "PET-MAD relaxed 51 starts, of which 51 kept this phase, and r²SCAN+rVV10 refined 2.", "r²SCAN+rVV10": {"a_A": 4.565, "volume_per_cation_site_A3": 23.78, "by_element": {"Zn": {"coordination": 3.9, "bond_A": 1.964, "bader_charge_e": 1.28}, "Ga": {"coordination": 3.9, "bond_A": 1.863, "bader_charge_e": 1.9}, "Na": {"coordination": 4.0, "bond_A": 2.183, "bader_charge_e": 0.85}, "O": {"coordination": 3.8, "bond_A": 1.96, "bader_charge_e": -1.29}}}, "r²SCAN": {"a_A": 4.579}, "PBEsol": {"a_A": 4.576}, "LDA": {"a_A": 4.517}, "gap_eV": {"r²SCAN+rVV10": 0.96, "r²SCAN": 1.0, "PBEsol": 0.5, "LDA": 0.59, "HSE06": 2.18}, "last_filled_and_first_empty_levels'_shifts_from_the_wurtzite_phase_eV": {"HSE06": [0.04, -0.07]}}}, "r²SCAN+rVV10_structure_of_the_wurtzite_phase": {"cell_A": [[9.747, 0.0, 0.0], [0.0, 11.255, 0.0], [0.0, 0.0, 10.42]], "fractional_positions": {"Zn": "0.9981 0.0007 0.9974; 0.1669 0.2476 0.9952; 0.0011 0.1648 0.2493; 0.1632 0.4104 0.2518; 0.0016 0.9997 0.5000; 0.1665 0.2488 0.5035; 0.9988 0.1668 0.7505; 0.1689 0.4156 0.7470; 0.0041 0.4992 0.9970; 0.1660 0.7541 0.9983; 0.9998 0.6674 0.2529; 0.1669 0.9211 0.2487; 0.9978 0.5014 0.5083; 0.1588 0.7530 0.5042; 0.0003 0.6671 0.7533; 0.1639 0.9176 0.7512; 0.3348 0.9989 0.9910; 0.5007 0.2488 0.9997; 0.3320 0.1654 0.2453; 0.4983 0.4126 0.2432; 0.4971 0.2492 0.4988; 0.3352 0.1640 0.7488; 0.3285 0.4977 0.0042; 0.5009 0.7479 0.9950; 0.5025 0.9245 0.2482; 0.5034 0.7525 0.5032; 0.5004 0.9163 0.7498; 0.8328 0.2515 0.9964; 0.6657 0.1636 0.2512; 0.6647 0.9990 0.5009; 0.8329 0.2455 0.5027; 0.6647 0.1676 0.7462; 0.8340 0.4158 0.7532; 0.6684 0.4989 0.9955; 0.8350 0.7507 0.9954; 0.8329 0.9204 0.2540; 0.6657 0.4987 0.5064; 0.8358 0.7526 0.5044; 0.6704 0.6680 0.7505; 0.8357 0.9168 0.7476", "Na": "0.3336 0.0034 0.4995; 0.4996 0.4153 0.7602; 0.3336 0.6700 0.7606; 0.6692 0.0032 0.9893", "Ga": "0.3323 0.6650 0.2464; 0.3307 0.4983 0.4969; 0.8359 0.4163 0.2528; 0.6698 0.6665 0.2544", "O": "0.9978 0.0005 0.1886; 0.1631 0.2510 0.1857; 0.9999 0.1692 0.4376; 0.1680 0.4236 0.4397; 0.9994 0.0043 0.6879; 0.1651 0.2490 0.6915; 0.9981 0.1684 0.9416; 0.1674 0.4156 0.9394; 0.9919 0.4962 0.1945; 0.1731 0.7438 0.1980; 0.9960 0.6620 0.4385; 0.1513 0.9080 0.4303; 0.0002 0.4992 0.6939; 0.1512 0.7567 0.6866; 0.0027 0.6642 0.9468; 0.1640 0.9170 0.9449; 0.3338 0.9983 0.1861; 0.5025 0.2492 0.1923; 0.3298 0.1886 0.4274; 0.4938 0.4271 0.4361; 0.3311 0.9977 0.7096; 0.4983 0.2370 0.6811; 0.3339 0.1684 0.9426; 0.4985 0.4205 0.9767; 0.3282 0.5045 0.2038; 0.5029 0.7340 0.2005; 0.3329 0.6583 0.4299; 0.5145 0.9065 0.4302; 0.3205 0.4963 0.6681; 0.5168 0.7541 0.6840; 0.3309 0.6643 0.9765; 0.4882 0.9053 0.9381; 0.6705 0.0008 0.1988; 0.8329 0.2615 0.1936; 0.6671 0.1690 0.4398; 0.8337 0.4160 0.4313; 0.6699 0.0003 0.6903; 0.8355 0.2526 0.6887; 0.6676 0.1881 0.9313; 0.8365 0.4204 0.9451; 0.6786 0.5045 0.2016; 0.8249 0.7444 0.1939; 0.6708 0.6629 0.4310; 0.8339 0.9158 0.4419; 0.6829 0.5065 0.6868; 0.8363 0.7494 0.6901; 0.6689 0.6646 0.9453; 0.8507 0.9070 0.9327"}}, "run_times": ["one phase's search with PET-MAD, and its r²SCAN+rVV10 relaxations in our DFT code, 6 runs (96 atoms): 99 to 178 s each on 8 vCPUs (AMD EPYC 9755, Intel Xeon).", "one route's r²SCAN+rVV10 relaxations and elastic bands in our DFT code, with starts and steps from PET-MAD (96 atoms): 656 s on 8 vCPUs (AMD EPYC 9755).", "r²SCAN+rVV10 single points in our DFT code, with a search for lower electronic states and Bader charges (96 atoms): 722 s on 8 vCPUs (AMD EPYC 9755).", "the phases, bands and saddle relaxed again in r²SCAN, in our DFT code, with steps from PET-MAD (96 atoms): 487 s on 8 vCPUs (AMD EPYC 9755).", "r²SCAN single points in our DFT code, with a search for lower electronic states (96 atoms): 197 s on 8 vCPUs (AMD EPYC 9755).", "the phases, bands and saddle relaxed again in PBEsol, in our DFT code, with steps from PET-MAD (96 atoms): 389 s on 8 vCPUs (AMD EPYC 9755).", "PBEsol single points in our DFT code, with a search for lower electronic states (96 atoms): 508 s on 8 vCPUs (AMD EPYC 9755).", "the phases, bands and saddle relaxed again in LDA, in our DFT code, with steps from PET-MAD (96 atoms): 385 s on 8 vCPUs (AMD EPYC 9755).", "LDA single points in our DFT code, with a search for lower electronic states (96 atoms): 441 s on 8 vCPUs (AMD EPYC 9755).", "HSE06 single points in our DFT code, with a search for lower electronic states (96 atoms): 59 s on one H100."]}